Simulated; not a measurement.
{"formula": "CaZrSb", "space_group": "P4/nmm", "property": "plasma frequency and Fermi velocity", "method": {"name": "r²SCAN+rVV10", "program": "The DFT code and BoltzTraP2 26.3.1", "known_error": "In our tests on 28 metals, its plasma frequencies missed the measured ones by 13% in the median and were mostly too high, most of all in the magnets Fe and FeSn, at 1.7 and 2.6 times the measured."}, "notes": ["BoltzTraP2 interpolated the bands from 792 irreducible k-points. The sums over the Fermi surface are at 300 K, without spin–orbit coupling. The plasma frequency is Drude's, unscreened. All electrons are taken to have one mean free path λ, which isn't calculated. Correlations that make electrons heavier are left out."], "structure": {"origin_choice": 2, "cell": {"a": 4.379, "c": 8.279}, "sites": [["Ca", "2c", 0.25, 0.25, 0.3446], ["Zr", "2a", 0.75, 0.25, 0], ["Sb", "2c", 0.25, 0.25, 0.7418]], "relaxed_in": "r²SCAN+rVV10", "starting_structure": "a calculated one from the Open Quantum Materials Database"}, "values": {"plasma_frequency_eV": 2.68, "rms_fermi_velocity_1e5_m_per_s": 5.2, "resistivity_times_mean_free_path_1e-16_ohm_m2": 35.8, "lowest_plasma_frequency_eV": 0.57, "highest_plasma_frequency_eV": 3.26, "resistivity_times_mean_free_path_along_best_axis_1e-16_ohm_m2": 24.2, "resistivity_times_mean_free_path_along_worst_axis_1e-16_ohm_m2": 792}, "ground_state": {"method": "r²SCAN+rVV10", "program": "dft", "energy_above_hull_meV_per_atom": 21, "magnetic_order": "none"}, "notes_on_the_results": {"notes": ["The plasma frequency is 3.26 eV in the ab plane and 0.57 along c, with a root mean square of 2.68. On their own k-mesh, these sums have 0.27 states per eV and atom at the Fermi level.", "The resistivity times λ is 24.2 × 10⁻¹⁶ Ω m² in the ab plane and 792 along c, with a harmonic mean of 35.8."]}, "run_times": {"this_property": ["r²SCAN+rVV10 single point with band energies (6 atoms, 294 k-points, bands at 60 k-points): 10 s on 4 vCPUs (AMD EPYC).", "r²SCAN+rVV10 single point with band energies, 6 runs (6 atoms, 294 k-points): from 6 s (bands at 135 k-points) to 10 s (bands at 792 k-points) on 16 vCPUs (AMD EPYC), summing to 50 s.", "BoltzTraP2, band interpolation and Boltzmann transport, 4 runs (6 atoms, 4 bands): from 3 s (60 irreducible k-points) to 5 s (792 irreducible k-points) on 4 vCPUs (AMD EPYC), summing to 15 s.", "Together these used 15 vCPU-minutes."]}}